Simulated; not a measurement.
{"formula": "CaYNi2In4", "space_group": "Amm2", "property": "relaxed structure and formation energy", "method": {"name": "r²SCAN", "program": "dft", "known_error": "On alloys and other crystals with few anions or none in our tests, it missed measured formation enthalpies by 0.05 eV per atom and volumes by 1.5% on average. Its competing phases and elements may have used any of our builds. Put on one zero, their energies agreed within 0.13 meV per atom in nine of ten, but about one magnetic run in fifty ended in another state."}, "notes": ["A learned potential took the relaxation's first steps, and DFT finished it. No distortion of lower symmetry was looked for, except any that an order of spins or orbitals brings, so the crystal may be unstable against one.", "The hull is built from a list of measured and predicted phases of these elements, in the same method. Most of those were relaxed by a learned potential and then loosely by DFT, which in a few left the potential's cell as it was.", "In our tests the cohesive energies of 22 transition metals missed by 0.4 eV per atom on average, and a compound carries its elements' errors in proportion.", "The states at the Fermi level are averaged over about 0.1 eV.", "A label such as Ni1 counts that element's sites, in the structure's order.", "Our list of phases has no other structure of this formula, so none was compared."], "structure": {"cell": {"a": 7.442, "b": 4.296, "c": 10.465}, "sites": [["Ca", "2a", 0, 0, 0], ["Y", "2b", 0.5, 0, 0.1275], ["Ni", "2a", 0, 0, 0.2791], ["Ni", "2b", 0.5, 0, 0.8481], ["In", "4c", 0.1992, 0, 0.712], ["In", "4c", 0.3015, 0, 0.4161]], "relaxed_in": "r²SCAN", "before_relaxation": {"source": "a calculated one from the Open Quantum Materials Database", "space_group": "Amm2", "cell": {"a": 7.603, "b": 4.333, "c": 10.458}, "sites": [["Ca", "2a", 0, 0, 0], ["Y", "2b", 0.5, 0, 0.126], ["Ni", "2a", 0, 0, 0.2804], ["Ni", "2b", 0.5, 0, 0.8444], ["In", "4c", 0.199, 0, 0.7105], ["In", "4c", 0.3015, 0, 0.4158]]}}, "values": {"formation_energy_eV_per_atom": -0.483, "energy_above_hull_meV_per_atom": 22, "cohesive_energy_eV_per_atom": 3.62, "band_gap_eV": 0.0, "states_at_fermi_level_per_eV_per_atom": 0.46, "unenhanced_sommerfeld_coefficient_mJ_per_K2_per_mol_of_atoms": 1.09, "density_g_per_cm3": 7.0, "volume_Å3_per_atom": 20.91, "magnetic_order": "none", "dimensions_of_bonding": 3, "is_polar": true, "nearest_neighbours_Å": {"Ni–In": 2.65, "Ca–Ni": 2.92, "Y–Ni": 2.92}, "neighbours": {"Ca": "3 Ni (1 at 2.92 and 2 at 3.16 Å) and 10 In (4 at 3.23, 2 at 3.36 and 4 at 3.43 Å)", "Y": "3 Ni (1 at 2.92 and 2 at 3.15 Å) and 10 In (4 at 3.23, 2 at 3.36 and 4 at 3.42 Å)", "Ni1": "6 In (2 at 2.66 and 4 at 2.70 Å) and 3 Ca (1 at 2.92 and 2 at 3.16 Å)", "Ni2": "6 In (2 at 2.65 and 4 at 2.70 Å) and 3 Y (1 at 2.92 and 2 at 3.15 Å)", "In1": "3 Ni (1 at 2.65 and 2 at 2.70 Å), 4 In (1 at 2.96, 2 at 3.12 and 1 at 3.19 Å), 2 Y at 3.23 Å and 3 Ca (1 at 3.36 and 2 at 3.43 Å)", "In2": "3 Ni (1 at 2.66 and 2 at 2.70 Å), 4 In (1 at 2.95, 2 at 3.12 and 1 at 3.19 Å), 2 Ca at 3.23 Å and 3 Y (1 at 3.36 and 2 at 3.42 Å)"}, "shortest_distances_of_other_pairs_Å": {"Ca–Y": 3.95}, "lowest_mixture_of_other_formulas": [{"formula": "CaIn2", "space_group": "P6_3/mmc", "share_of_atoms": 0.375, "formation_energy_eV_per_atom": -0.594, "structure_is_from": "the Materials Project"}, {"formula": "YNiIn2", "space_group": "Cmcm", "share_of_atoms": 0.375, "formation_energy_eV_per_atom": -0.535, "structure_is_from": "the Materials Project"}, {"formula": "YNi4In", "space_group": "F-43m", "share_of_atoms": 0.188, "formation_energy_eV_per_atom": -0.362, "structure_is_by_analogy": true}, {"formula": "NiIn", "space_group": "P6/mmm", "share_of_atoms": 0.062, "formation_energy_eV_per_atom": -0.222, "structure_is_from": "the Materials Project"}], "energy_above_that_mixture_meV_per_atom": 22}, "notes_on_the_results": {"notes": ["The formation energy is relative to fcc Ca, hcp Y (ferromagnetic in r²SCAN, unlike the real metal; the moments lower that metal by about 40 meV per Y atom), ferromagnetic fcc Ni and tetragonal In.", "No lower state came from starting with parallel spins."]}, "run_times": {"relaxation_and_ground_state": ["The learned potential PET-OMat, first guess at the structure, which DFT may not use (8 atoms): 12 s on 4 vCPUs (AMD EPYC).", "r²SCAN single point, 5 runs (8 atoms): from 16 s (240 k-points, light settings) to 35 s (240 k-points, spin-polarised, light settings) on 4 vCPUs (AMD EPYC), summing to 2.1 min.", "r²SCAN relaxation, 2 runs (8 atoms): 12 s (240 k-points, 6 steps) and 16 s (540 k-points, 4 steps) on 16 vCPUs (AMD EPYC).", "r²SCAN single point with band energies (8 atoms, 300 k-points, bands at 244 k-points): 18 s on 16 vCPUs (AMD EPYC).", "Together these used 21 vCPU-minutes."]}}